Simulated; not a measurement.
{"formula": "CuC6H8O4·2H2O", "space_group": "P-1", "property": "refractive index and optical absorption", "method": {"name": "r²SCAN+rVV10 by independent particles, moved to HSE06's gap, without excitons, local fields, phonons or spin–orbit coupling", "program": "dft", "known_error": "We have no test on magnets, and in our tests on 54 other crystals with direct gaps over 1.2 eV, it missed the refractive index measured below the gap by 3% on average."}, "notes": ["The onsets share the error of HSE06's gap. In our tests on nine magnetic oxides of copper, HSE06's gap was always wider than the measured one, by 1.4 eV on average.", "Coordinates of k are in the reciprocal axes of the conventional cell.", "The remaining notes are on the crystal's structure and ground state.", "r²SCAN binds monovalent Cu in oxides too weakly against divalent Cu and the metal, by about 0.1 eV for each Cu atom in our test against measurement. So it makes Cu₂O unstable against CuO and Cu, though the real one is stable.", "Without a U, the gap in r²SCAN+rVV10 of a compound with moments on an open d shell can be several times too narrow.", "r²SCAN+rVV10 can choose the wrong magnetic order, or give one to a crystal that really has none."], "caution": "Some of these results are doubtful; see the notes after them.", "structure": {"cell": {"a": 3.719, "b": 4.735, "c": 11.396, "alpha": 82.76, "beta": 83.28, "gamma": 85.82}, "sites": [["Cu", "1a", 0, 0, 0], ["H", "2i", 0.1258, 0.7912, 0.4415], ["H", "2i", 0.2328, 0.6719, 0.6606], ["H", "2i", 0.2209, 0.4032, 0.3063], ["H", "2i", 0.2307, 0.3931, 0.0963], ["H", "2i", 0.3274, 0.2925, 0.5225], ["H", "2i", 0.4283, 0.0955, 0.1485], ["C", "2i", -0.0468, 0.5004, 0.3326], ["C", "2i", 0.0557, 0.3843, 0.5482], ["C", "2i", 0.1505, 0.2765, 0.7662], ["O", "2i", 0.0061, 0.6923, 0.1285], ["O", "2i", 0.376, 0.0777, 0.7448], ["O", "2i", 0.3348, 0.2041, 0.0755]], "relaxed_in": "r²SCAN+rVV10", "starting_structure": "a measured one from the Crystallography Open Database"}, "values": {"refractive_index_at_long_wavelengths": 1.61, "electronic_permittivity": 2.6, "refractive_index_at_589_nm": 1.63, "refractive_index_at_589_nm_by_polarisation": {"at 35° from a": 1.54, "at 53° from b": 1.66, "at 38° from c": 1.67}, "birefringence_at_long_wavelengths": 0.124, "birefringence_at_589_nm": 0.133, "abbe_number": 56, "onset_of_direct_absorption_at_1_per_μm_eV": 4.65, "onset_above_band_gap_eV": 0.56, "onset_of_direct_absorption_at_10_per_μm_eV": 5.68, "direct_absorption_at_589_nm_per_μm": 0, "efficiency_of_an_ideal_solar_cell_0.5_μm_thick_by_direct_absorption_percent": 0.0}, "ground_state": {"method": "r²SCAN+rVV10", "program": "dft", "energy_above_hull_meV_per_atom": 115, "magnetic_order": "ferromagnetic", "kind_of_order_is_decided_in_this_method": false}, "notes_on_the_results": {"notes": ["Every transition is moved up by 2.42 eV, which makes the least direct gap 4.63 eV, as in HSE06. The band gap in HSE06 is 4.09 eV, and without a phonon or the flip of a spin nothing is absorbed between the two.", "The transition across r²SCAN+rVV10's least direct gap, at a point near k = (0.06, 0.33, −0.11), is weak: its Kane energy 2|p|²/m is 0.04 eV, as a mean over polarisations. No transition at that point up to 3.0 eV higher has a mean Kane energy of 1 eV.", "Some polarisation reaches 1 per μm at 4.63 eV, and at 5.21 eV all of them do, a spread of 0.58 eV. The first polarisation lies at 41° from b and the last at 5° from b, 40° apart. In between, the strongest absorption falls back to 0.62 per μm, at 4.99 eV.", "Up to 12 eV, the mean ε₂, smoothed, has peaks of 0.93 at 5.8 eV, 0.29 at 7.2 eV, 2.0 at 9.4 eV and 1.7 at 10.8 eV.", "The shift exceeds the gap that it corrects, so the strength of the absorption near the edge is uncertain. Where that absorption is strong, the index is uncertain too, even at long wavelengths. In a magnet one shift for all transitions is crude, and those within an ion's own shell, which colour many such crystals, are missing. Local fields would lower the index and the absorption most for light polarised perpendicular to its chains.", "The remaining notes are on the crystal's structure and ground state.", "Its volume ends 7% smaller than in the measured structure from which it began. The calculation leaves out thermal and zero-point expansion.", "The magnetic order is undecided, since the lowest states are too close to rank with confidence.", "The gap depends on the order: in r²SCAN+rVV10 and on the same k-points, another state, with opposed spins and no net moment, has a gap that is 0.20 eV wider."]}, "run_times": {"this_property": ["HSE06 single point with band energies (25 atoms, 36 k-points, bands at 6 k-points, spin-polarised): 37 s on 16 vCPUs (AMD EPYC).", "r²SCAN+rVV10 single point with independent-particle optics, 2 runs (25 atoms, 216 k-points, spin-polarised): 43 s (1 k-point for the optics, 32 empty bands) and 6.2 min (54 empty bands) on 16 vCPUs (AMD EPYC).", "Together these used 2.0 vCPU-hours."]}}